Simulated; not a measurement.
{"formula": "Na2AcTcN4", "space_group": "Pmn2_1", "property": "refractive index and optical absorption", "method": {"name": "r²SCAN by independent particles, moved to HSE06's gap, without excitons, local fields, phonons or spin–orbit coupling", "program": "dft", "known_error": "In our tests on 54 crystals with direct gaps over 1.2 eV, it missed the refractive index measured below the gap by 3% on average, while Abbe numbers were about a quarter too high, and absorption near the edge was often only half the measured."}, "notes": ["The onsets share the error of HSE06's gap. In our tests on 150 semiconductors to which it gave 1 to 4 eV, HSE06 missed the measured gap by 0.3 eV on average, and was up to about 1 eV too narrow in ionic ones.", "Coordinates of k are in the reciprocal axes of the conventional cell.", "The remaining notes are on the crystal's structure and ground state.", "The gap in r²SCAN is typically 20 to 30% too narrow, by our tests."], "values": {"refractive_index_at_long_wavelengths": 2.34, "electronic_permittivity": 5.49, "refractive_index_at_589_nm": 2.52, "refractive_index_at_589_nm_by_polarisation": {"along a": 2.63, "along b": 2.42, "along c": 2.49}, "birefringence_at_long_wavelengths": 0.165, "birefringence_at_589_nm": 0.211, "abbe_number": 8.9, "onset_of_direct_absorption_at_1_per_μm_eV": 3.06, "onset_above_band_gap_eV": 0.04, "onset_of_direct_absorption_at_10_per_μm_eV": 3.23, "direct_absorption_at_589_nm_per_μm": 0, "efficiency_of_an_ideal_solar_cell_0.5_μm_thick_by_direct_absorption_percent": 3.8}, "structure": {"cell": {"a": 7.191, "b": 6.756, "c": 5.727}, "sites": [["Na", "4b", 0.2392, 0.1395, 0], ["Ac", "2a", 0, 0.3901, 0.4909], ["Tc", "2a", 0, 0.6894, 0.0172], ["N", "2a", 0, 0.4217, 0.9733], ["N", "2a", 0, 0.7189, 0.3275], ["N", "4b", 0.2093, 0.7986, 0.9005]], "relaxed_in": "r²SCAN", "starting_structure": "a calculated one from the Alexandria database"}, "ground_state": {"method": "r²SCAN", "program": "dft", "energy_above_hull_meV_per_atom": 5, "magnetic_order": "none"}, "notes_on_the_results": {"notes": ["Every transition is moved up by 0.69 eV, which makes the least direct gap 3.06 eV, as in HSE06. The band gap in HSE06 is 3.02 eV, and without phonons nothing is absorbed between the two.", "The transition across r²SCAN's least direct gap, at a point near k = (0.44, 0.33, 0.44), is weak: its Kane energy 2|p|²/m is 0.23 eV, as a mean over polarisations (0.12 along a, 0.24 along b and 0.34 along c). That is summed over the 2 transitions within about 0.03 eV of the lowest. The first transition at that point whose mean Kane energy is 1 eV or more lies 0.45 eV higher.", "The polarisations' onsets lie close together: their spread, from where one reaches 1 per μm to where all do, is 0.01 eV.", "Up to 10 eV, the mean ε₂, smoothed by 0.1 eV, has peaks of 7.8 at 3.8 eV, 5.8 at 5.0 eV and 8.4 at 7.2 eV.", "Sunlight (AM1.5G) offers 1.7 mA/cm² above the band gap of 3.02 eV, of which a film 500 nm thick on a mirror, with no reflection at its front, absorbs 1.5. With only the radiative loss of a perfect absorber with that gap, a film's efficiency would be 3.8%."]}, "run_times": {"this_property": ["HSE06 single point with band energies (16 atoms, 36 k-points, bands at 8 k-points): 33 s on 32 vCPUs (Intel Xeon).", "r²SCAN single point with independent-particle optics, 2 runs (16 atoms, 72 k-points): 30 s (1 k-point for the optics, 59 empty bands) and 6.9 min (90 empty bands, k·p interpolation between the k-points) on 4 vCPUs (AMD EPYC).", "Together these used 47 vCPU-minutes."]}}